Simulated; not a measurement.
{"fragment": "CH3", "formula": "CH3", "covered_by": "C2H5*, 6 in the cell, or 5.9 a nm²", "face": "Ru(0001)", "about": "Part of a network of reactions for the thermal atomic layer deposition of Ru on itself. The slab was cut from the crystal at rev-vdW-DF2's lattice (a = 2.711, c = 4.276 Å), and is 6.4 Å thick, with its lowest 50% of atoms held. In rev-vdW-DF2's tests of this slab with Cl, CO and an adatom, a finer k-mesh than the energies' moved an energy of adsorption by up to 0.01 eV (0.5%), a wider cell (where the site was the same) by 0.01 eV (0.6%), and more held layers by 0.07 eV (3.3%), where the percentages are of those energies' mean size.", "method": "Plane-wave PAW DFT in our DFT code. rev-vdW-DF2 made the structures and vibrations, from starts that learned potentials proposed, and r²SCAN+rVV10, optB88-vdW and RPBE are single points on those structures. optB88-vdW is close kin to rev-vdW-DF2, so their agreement shows little. RPBE has no dispersion, so it binds large fragments too weakly, to the slab and to each other. A star marks what is adsorbed. Energies are electronic, with no zero-point energy unless they say so. PET-MAD ran with D3 dispersion. The slab is Ru64, with its lowest 32 atoms held, in a cell of 1.02 nm² by 25 Å, with a dipole correction. Its k-mesh is 2×2 shifted for structures and 3×3 shifted for energies, which are extrapolated from a Gaussian smearing of 0.2 eV. Each energy had a search for lower electronic states. rev-vdW-DF2's also tested for a magnet, and the other methods have spin only where it found one. In a bond or a structure the slab's atoms are marked (s) and the layer's (l), and z is from the slab's highest atom under the layer alone. Atoms count as bonded within 1.22 times the sum of their covalent radii plus 0.1 Å, and hollows of different stacking aren't told apart. Wavenumbers are with the slab held still, so by the reduced mass the stretch of a bond to one of its atoms is too low, by up to about half where that atom is much the lighter. The layer is held still too, so the stretch of a heavy atom's bond to one of its light atoms can be several times too low. The layer's copies are spectators, and whatever the equation names is added to them. Every structure has that same count, which stay whole on the slab but are arranged anew, and its energy is taken against the layer alone, as its own search arranged it, which needn't be the lowest way. What is added can squeeze the spectators into the rest of a small cell, which can cost more than on a wide face at this coverage. Only a metal atom that is added, bare or in a complex, may bond to spectators, and not if one of its ligands is their like. Any other bond to one counts as another species, and so as another step. Whether such a layer would form, or last at a process's temperature, isn't tested here.", "the_layer_alone_in_rev-vdW-DF2": {"copies_by_their_bonds": {"C to 3 Ru; H to 1 Ru": 2, "C to 1 Ru": 2, "C to 3 Ru; H to 1 Ru (×2)": 1, "C to 2 Ru; H to 1 Ru": 1}}, "known_errors": ["Against 9 binding energies of H, O and small molecules on Ru, Rh and Ir, derived from measurements, the mean absolute error was 0.33 eV (29% of the mean size) in rev-vdW-DF2, 0.49 (43%) in r²SCAN+rVV10, 0.33 (29%) in optB88-vdW and 0.29 (25%) in RPBE. In rev-vdW-DF2, all of them were too strong. RPBE's error is mostly that of NH₃ and two alkanes, which it binds too weakly or not at all. In rev-vdW-DF2, 7 differences between them of over 0.2 eV (0.61 on average) were 25% off, and 100% had the right sign. So rev-vdW-DF2 missed our pass mark (0.2 eV and 25%, with differences under 50% off and 85% right in sign). Trends between faces are barely tested. No measured case had a halogen, a precursor or a large ligand, or was on Mo or a compound.", "That check is of clean faces. Among spectators only two values were checked, water's binding among O on Ru and CO's barrier to burning among O on Rh (with 0.44 of a layer, against the measured 0.5), and the mean absolute error was 0.18 eV (20% of the mean size) in rev-vdW-DF2, 0.33 (37%) in r²SCAN+rVV10, 0.18 (21%) in optB88-vdW and 0.27 (30%) in RPBE. These are too few for a pass.", "A lower arrangement may exist. A fragment that is no step's reactant has seldom had such a start.", "Of 161 random states and tops on covered faces, a search twice as long from another seed found one lower by over 0.1 eV for 29 (18%), by 1.12 eV at most, and only a higher one for 25. It found one for 1 of the 2 that had none.", "In 14 random cases with no spin in the narrower cells, VASP's r²SCAN+rVV10 gave the saddles' heights over their two ends within 0.008 eV of this program's on average (1.0% of their mean size), and 0.04 eV at worst."], "search": "The learned potential PET-MAD relaxed 72 starts, and then 32 changes to the lowest. Some were set aside, as a spectator broke up (22 starts). Another learned potential relaxed the lowest again. DFT relaxed 5 of the proposed structures.", "reaction": "CH3(g) → CH3*", "its_energy_eV": {"covered": {"rev-vdW-DF2": -1.69, "r²SCAN+rVV10": -1.56, "optB88-vdW": -1.67, "RPBE": -0.99, "range": "0.70 eV, 47% of their mean size (0.13 eV without RPBE)", "signs": "agree"}, "clean": {"rev-vdW-DF2": -2.48, "r²SCAN+rVV10": -2.46, "optB88-vdW": -2.33, "RPBE": -1.78}}, "rise_from_the_clean_face_eV": {"rev-vdW-DF2": 0.79, "r²SCAN+rVV10": 0.9, "optB88-vdW": 0.66, "RPBE": 0.79, "range": "0.24 eV, 31% of their mean size (0.24 eV without RPBE)", "signs": "agree"}, "in_rev-vdW-DF2": {"bonded": "C to 1 Ru", "bonded_on_the_clean_face": "C to 3 Ru", "bonds_to_the_slab_Å": {"C1–Ru(s)": [2.14]}, "own_bonds_Å": {"C1–H2": 1.1, "C1–H3": 1.1, "C1–H4": 1.1}, "bader_charge_e": -0.29, "bader_charges_e": {"C1": -0.23, "H2": -0.01, "H3": -0.02, "H4": -0.03}, "work_function_eV": {"the_layer_alone": 3.65, "with_it": 3.79}, "wavenumbers_cm-1": "176 182 256 429 576 610 1102 1374 1389 2920 2997 3011", "to_the_nearest_spectators_Å": ["H3–H(l) 1.97", "H2–H(l) 2.04", "H4–H(l) 2.05"], "structure_Å": "C1 0.00 0.00 2.06; H2 -0.89 -0.41 2.56; H3 0.13 1.05 2.37; H4 0.88 -0.56 2.41; Ru(s) -0.41 -0.18 -0.03; H(l) 0.01 2.87 3.10; H(l) -2.50 -1.56 3.07; H(l) 2.88 -0.57 1.93"}, "run_times": ["a search for a fragment's layers with the learned potential PET-MAD (141 atoms): 2,943 s on 16 vCPUs (AMD EPYC).", "anneals by molecular dynamics, and relaxations with a learned potential, and not DFT (106 atoms): 96 s on one shared H100.", "relaxations with a learned potential, and not DFT, 2 runs (106 to 110 atoms): 2 s each on one shared H100.", "rev-vdW-DF2 relaxation of a slab in our DFT code, 9 runs (106 to 110 atoms): 74 to 290 s each on 16 vCPUs (AMD EPYC, Intel Xeon).", "rev-vdW-DF2 single point on a slab in our DFT code, with a search for lower electronic states, 3 runs (106 to 110 atoms): 28 to 560 s each on 16 vCPUs (AMD EPYC, Intel Xeon).", "a search for a fragment's poses with the learned potential PET-MAD (68 atoms): 67 s on 16 vCPUs (AMD EPYC).", "a search for a fragment's poses among spectators with the learned potential PET-MAD (110 atoms): 489 s on 16 vCPUs (AMD EPYC).", "r²SCAN+rVV10 single point on a slab in our DFT code, with a search for lower electronic states, 2 runs (106 to 110 atoms): 181 to 183 s each on 16 vCPUs (AMD EPYC).", "optB88-vdW single point on a slab in our DFT code, with a search for lower electronic states, 2 runs (106 to 110 atoms): 52 to 197 s each on 16 vCPUs (AMD EPYC, Intel Xeon).", "RPBE single point on a slab in our DFT code, with a search for lower electronic states, 2 runs (106 to 110 atoms): 40 to 105 s each on 16 vCPUs (AMD EPYC, Intel Xeon).", "rev-vdW-DF2 force constants of an adsorbate by finite differences in our DFT code (110 atoms): 615 s on 16 vCPUs (Intel Xeon)."]}